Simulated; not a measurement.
{"formula": "Bi2SnS4", "space_group": "C2/m", "property": "refractive index and optical absorption", "method": {"name": "r²SCAN with spin–orbit coupling, by independent particles, with the shift that would give HSE06's gap without the coupling, and without excitons, local fields or phonons", "program": "dft", "known_error": "In our tests it missed 15 measured gaps of compounds of Tl, Pb or Bi by 0.4 eV on average, mostly too low, and eight refractive indices were 4% too high."}, "notes": ["Each transition is smeared by 0.1 eV, which limits how well an onset is placed.", "The remaining notes are on the crystal's structure and ground state.", "The ground state's two gaps alone don't show whether spin–orbit coupling has inverted the bands.", "Without spin–orbit coupling, the gap in r²SCAN+rVV10 of a compound of Pb, Bi or Po can be far wider than the real one, as it is in PbTe and Bi₂Te₃.", "With spin–orbit coupling a gap in r²SCAN+rVV10 is usually too narrow, unless the bands are inverted, so it needn't be nearer the real one than the gap without."], "caution": "Some of these results are doubtful; see the notes after them.", "structure": {"cell": {"a": 15.126, "b": 4.022, "c": 6.908, "beta": 115.02}, "sites": [["Bi", "4i", 0.2709, 0, 0.2772], ["Sn", "2a", 0, 0, 0], ["S", "4i", 0.127, 0, 0.4519], ["S", "4i", 0.3654, 0, 0.0074]], "relaxed_in": "r²SCAN+rVV10", "starting_structure": "a calculated one from the Alexandria database"}, "values": {"refractive_index_at_long_wavelengths": 3.9, "electronic_permittivity": 15.2, "refractive_index_at_589_nm": 3.98, "refractive_index_at_589_nm_by_polarisation": {"nearly perpendicular to the bc plane": 3.63, "along b": 4.1, "at 8° from c": 4.21}, "birefringence_at_long_wavelengths": 0.362, "birefringence_at_589_nm": 0.58, "abbe_number": null, "onset_of_direct_absorption_at_1_per_μm_eV": 0.64, "onset_above_band_gap_eV": 0.29, "onset_of_direct_absorption_at_10_per_μm_eV": 1.38, "direct_absorption_at_589_nm_per_μm": 20, "efficiency_of_an_ideal_solar_cell_0.5_μm_thick_by_direct_absorption_percent": 6.5}, "ground_state": {"method": "r²SCAN+rVV10", "program": "dft", "energy_above_hull_meV_per_atom": 88, "magnetic_order": "none"}, "notes_on_the_results": {"notes": ["Every transition is moved up by 0.19 eV, which without the coupling would make the least direct gap 1.00 eV, as in HSE06. The coupling narrows r²SCAN's least direct gap by 0.41 eV, to 0.40 eV, which the shift makes 0.59 eV. It narrows r²SCAN's band gap by 0.42 eV, and the same change turns the 0.77 eV in HSE06 into 0.35 eV.", "Some polarisation reaches 1 per μm at 0.60 eV, and at 0.79 eV all of them do, a spread of 0.19 eV. The first polarisation lies at 54° from a and the last at 25° from c, 87° apart.", "Up to 8 eV, the mean ε₂, smoothed by 0.1 eV, has a peak of 19 at 3.1 eV.", "Light of 589 nm lies above the direct gap, so the index there is the real part of a complex one, which we haven't tested and which can change fast with the wavelength. The mean index rises by 0.3526 from 656 to 486 nm, for an Abbe number of 8.5, which doesn't count, since the crystal absorbs at or near those wavelengths.", "Sunlight (AM1.5G) offers 67.6 mA/cm² above the band gap of 0.35 eV, of which a film 500 nm thick on a mirror, with no reflection at its front, absorbs 59.9 by direct transitions. With only the radiative loss of a perfect absorber with that gap, a film's efficiency would be 6.5%.", "Without the coupling, by the same functional and shift, absorption would reach 1 per μm at 1.18 eV, which is 0.41 eV above its band gap of 0.77 eV; the spread between polarisations would be 0.59 eV; at 589 nm the absorption would be 15 per μm and the index 4.29; a film's efficiency would be 18.4%.", "The remaining notes are on the crystal's structure and ground state.", "Another structure of this formula, one built by analogy with a form of PbBi₂S₄, in space group Pnma, lies 66 meV per atom below the crystal."]}, "run_times": {"this_property": ["r²SCAN single point, 2 runs (7 atoms): 10 s (48 k-points) and 16 s (192 k-points) on 4 vCPUs (Intel Xeon).", "r²SCAN single point with band energies (7 atoms, 135 k-points, bands at 205 k-points): 8 s on 16 vCPUs (AMD EPYC).", "r²SCAN single point with band energies, 3 runs (7 atoms, 135 k-points): from 10 s (bands at 21 k-points) to 13 s (bands at 10 k-points) on 4 vCPUs (Intel Xeon), summing to 33 s.", "HSE06 single point with band energies (7 atoms, 80 k-points, bands at 7 k-points): 16 s on 16 vCPUs (AMD EPYC).", "r²SCAN+SOC single point with band energies (7 atoms, 80 k-points, with a search for the band edges over many further k-points): 11 s on 16 vCPUs (AMD EPYC).", "r²SCAN+SOC ground state and band symmetries (7 atoms, 144 k-points): 34 s on 16 vCPUs (AMD EPYC).", "r²SCAN+SOC single point with independent-particle optics (7 atoms, 384 k-points, 3,072-point k-mesh for the optics, 138 bands): 6.5 min on 16 vCPUs (AMD EPYC).", "r²SCAN single point with independent-particle optics (7 atoms, 384 k-points, 3,072-point k-mesh for the optics, 69 bands): 61 s on 16 vCPUs (AMD EPYC).", "r²SCAN single point with independent-particle optics (7 atoms, 160 k-points, 80-point k-mesh for the optics, 69 bands, k·p interpolation between the k-points): 16 s on 4 vCPUs (AMD EPYC).", "Together these used 2.4 vCPU-hours."]}}